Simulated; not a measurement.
{"formula": "Ba2CaZn3Ge4", "space_group": "P-4m2", "property": "plasma frequency and Fermi velocity", "method": {"name": "r²SCAN", "program": "The DFT code and BoltzTraP2 26.3.1", "known_error": "In our tests on 28 metals, its plasma frequencies missed the measured ones by 13% in the median and were mostly too high, most of all in the magnets Fe and FeSn, at 1.7 and 2.6 times the measured."}, "notes": ["BoltzTraP2 interpolated the bands from 1440 irreducible k-points. The sums over the Fermi surface are at 300 K, without spin–orbit coupling. The plasma frequency is Drude's, unscreened. All electrons are taken to have one mean free path λ, which isn't calculated. Correlations that make electrons heavier are left out."], "values": {"plasma_frequency_eV": 3.81, "rms_fermi_velocity_1e5_m_per_s": 6.22, "resistivity_times_mean_free_path_1e-16_ohm_m2": 25.6, "lowest_plasma_frequency_eV": 1.02, "highest_plasma_frequency_eV": 4.61, "resistivity_times_mean_free_path_along_best_axis_1e-16_ohm_m2": 17.8, "resistivity_times_mean_free_path_along_worst_axis_1e-16_ohm_m2": 191}, "structure": {"cell": {"a": 4.601, "c": 11.251}, "sites": [["Ba", "2g", 0, 0.5, 0.2643], ["Ca", "1a", 0, 0, 0], ["Zn", "1b", 0.5, 0.5, 0], ["Zn", "2g", 0, 0.5, 0.6225], ["Ge", "1c", 0.5, 0.5, 0.5], ["Ge", "1d", 0, 0, 0.5], ["Ge", "2g", 0, 0.5, 0.8492]], "relaxed_in": "r²SCAN", "starting_structure": "a calculated one from the Alexandria database"}, "ground_state": {"method": "r²SCAN", "program": "dft", "energy_above_hull_meV_per_atom": 115, "magnetic_order": "none"}, "notes_on_the_results": {"notes": ["The plasma frequency is 4.61 eV in the ab plane and 1.02 along c, with a root mean square of 3.81. On their own k-mesh, these sums have 0.34 states per eV and atom at the Fermi level.", "The resistivity times λ is 17.8 × 10⁻¹⁶ Ω m² in the ab plane and 191 along c, with a harmonic mean of 25.6."]}, "run_times": {"this_property": ["r²SCAN single point with band energies (10 atoms, 196 k-points, bands at 40 k-points): 29 s on 4 vCPUs (AMD EPYC).", "r²SCAN single point with band energies, 8 runs (10 atoms, 196 k-points): from 13 s (bands at 92 k-points) to 64 s (bands at 1,440 k-points) on 16 vCPUs (AMD EPYC), summing to 3.9 min.", "BoltzTraP2, band interpolation and Boltzmann transport, 5 runs (10 atoms, 8 bands): from 6 s (225 irreducible k-points) to 22 s (1,440 irreducible k-points) on 4 vCPUs (AMD EPYC), summing to 53 s.", "Together these used 68 vCPU-minutes."]}}